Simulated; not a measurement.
{"formula": "Yb", "space_group": "Fm-3m", "property": "Bader charges", "method": {"name": "r²SCAN, with Bader's analysis of the density", "program": "our DFT code", "known_error": "In our tests on over 100 crystals, our DFT code's and VASP's mean charges of an element differed by 0.01 e in the median, and by about 0.3 e at most, in perchlorates, where our DFT code's match a calculation with all the electrons."}, "notes": ["A Bader charge is not an oxidation state: in a salt it's usually smaller, and in an alloy it also counts how the atoms share the space.", "Our own script averages the atoms' charges, and gives any maximum of the density on a bond between two like atoms of a non-metal or metalloid to those atoms.", "Electrons between the atoms, as in an electride, count as an atom's unless the density has a maximum there.", "The values leave out spin–orbit coupling.", "The remaining notes are on the crystal's structure and ground state.", "A real form can lie above another if it is made at high pressure or temperature. DFT can also misrank two forms, as r²SCAN puts rutile above anatase, and hcp Co above bcc.", "r²SCAN binds trivalent Yb too weakly, by about 0.6 eV for each Yb atom beyond its usual error, and divalent YbCl₂ by 0.4, in our tests against measurement. It also puts Yb's filled 4f levels too high, which narrows the gap of a compound of divalent Yb or closes it."], "caution": "The crystal's structure or ground state is in some doubt; see the notes after the results.", "structure": {"cell": {"a": 5.199}, "sites": [["Yb", "4a", 0, 0, 0]], "relaxed_in": "r²SCAN", "starting_structure": "a measured one from the Crystallography Open Database"}, "values": {"mean_charges_e": {"Yb": 0.0}, "mean_basin_volumes_Å3": {"Yb": 35.1}}, "ground_state": {"method": "r²SCAN", "program": "our DFT code", "energy_above_hull_meV_per_atom": 24, "magnetic_order": "none"}, "notes_on_the_results": {"notes": ["The remaining notes are on the crystal's structure and ground state.", "Its volume ends 15% smaller than in the measured structure from which it began, which is beyond the usual error.", "The crystal lies 24 meV per atom above another structure of this formula, one from the Materials Project in space group Im-3m.", "Spin–orbit coupling takes the ground state's density of states at the Fermi level from 0.75 to 1.82 per eV per atom. So large a change may come from a sharp peak, and is then unreliable."]}, "run_times": {"this_property": ["Our DFT code, r²SCAN single point with Bader charges (1 atom, 18×18×18 k-mesh): 5 s on 4 vCPUs (AMD EPYC)."]}}